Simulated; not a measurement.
{"formula": "CrVAsO6", "space_group": "P4_2nm", "property": "altermagnetism and spin splitting", "method": {"name": "r²SCAN+U (U = 1 eV on Cr and 1 eV on V)", "program": "dft", "known_error": "Its classing of a given order agreed with a second analysis for all 137 antiferromagnets in our tests, and r²SCAN overstated the largest splitting by 40% in the one metal that we set against photoemission (Yang et al., arXiv:2405.12575)."}, "notes": ["In the calculated order, spins are opposed in all of the Cr–V pairs at 2.89 Å and in none at 3.47 Å. The real crystal's pattern can be another.", "A mean splitting is over a k-mesh with points where symmetry allows no splitting, which in our tests made it typically 5% too low, and can hide most of a small one.", "The remaining notes are on the crystal's structure and ground state.", "In our tests on oxides, the gap in r²SCAN with a U missed measured ones by 0.5 eV on average, and was about as often too wide as too narrow.", "r²SCAN+U can choose the wrong magnetic order, or give one to a crystal that really has none."], "values": {"is_altermagnet": true, "largest_spin_moment_within_a_sphere_μB": 2.35, "wave_type": "d", "mean_splitting_in_the_top_1_eV_of_filled_states_eV": 0.03, "mean_splitting_in_the_bottom_1_eV_of_empty_states_eV": 0.027, "largest_splitting_in_those_filled_states_eV": 0.171, "is_clearly_below_other_sorts_of_order": true, "best_other_order_less_best_altermagnet_meV_per_magnetic_atom": 7.7}, "structure": {"cell": {"a": 4.441, "c": 8.74}, "sites": [["Cr", "2a", 0, 0, 0], ["V", "2a", 0, 0, 0.3309], ["As", "2a", 0, 0, 0.6642], ["O", "4c", 0.1883, 0.1883, 0.503], ["O", "4c", 0.1944, 0.1944, 0.8217], ["O", "4c", 0.2077, 0.2077, 0.1662]], "relaxed_in": "r²SCAN+U (U = 1 eV on Cr and 1 eV on V)", "starting_structure": "a calculated one from the Alexandria database"}, "ground_state": {"method": "r²SCAN+U", "program": "dft", "energy_above_hull_meV_per_atom": 0, "magnetic_order": "antiferromagnetic"}, "notes_on_the_results": {"notes": ["It is an altermagnet, of d-wave type. No translation or inversion takes one spin's atoms to the other's, but a fourfold screw rotation does. So the two spins' bands are split, with a sign that changes across two surfaces through Γ. Of the orders that were searched, the best that isn't an altermagnet lies 7.9 meV per Cr or V atom higher. That compares the best order of each sort on the structure and k-points of the search's rougher runs, and so leaves out what each gains by relaxing. An order that alternates from cell to cell is no altermagnet. For each of the 5 distinct ways to double the cell, the one that is most like this order was also run, with no atom moved from this order's own relaxed structure. The lowest of those, which alternates across the (111) planes, lies 7.7 meV per Cr or V atom higher. The energy that is given for the best other order counts the lowest of the doubled cells too.", "The splittings leave out spin–orbit coupling, and are between each band and the same band of the other spin at its k-point. The largest splitting found in the top 1 eV of the filled states is 0.17 eV, between −0.31 and −0.14 eV from the valence top, at a point near k = (0.29, 0.29, 0.33). Bands are paired in order of energy, which understates a splitting where they cross. Here k is in the reciprocal axes of the conventional cell."]}, "run_times": {"this_property": ["r²SCAN+U single point (18 atoms, 128 k-points, spin-polarised): 43 s on 4 vCPUs (AMD EPYC).", "r²SCAN+U single point, 5 runs (36 atoms, 64 k-points, spin-polarised): 16 to 32 s each on 16 vCPUs (AMD EPYC), summing to 2.2 min.", "Together these used 38 vCPU-minutes."]}}